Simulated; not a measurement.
{"formula": "CrRuRh6", "space_group": "P4/mmm", "property": "electric field gradients and quadrupole couplings", "method": {"name": "r²SCAN", "program": "dft", "known_error": "In our tests on 74 crystals, none a known magnet or with a U, 83 quadrupole couplings lay typically 10% from the measured ones, but small ones can be far off, and in four salts with nearly degenerate d orbitals Fe's Mössbauer splittings were mostly 1.6 to 3 times too large."}, "notes": ["The gradients are for atoms at rest. Vzz is the tensor's principal value of largest size. A coupling is the size of eQVzz/h, for the isotope's tabulated quadrupole moment Q (Stone, IAEA, INDC(NDS)-0833, 2021). A site's number counts its element's sites in the structure's order.", "The remaining notes are on the crystal's structure and ground state.", "r²SCAN puts the magnetic metals Cr, Fe and Co too low in energy beside many of their compounds, so one that has been made can seem unstable, most of all where that element is among its competing phases.", "r²SCAN can give a metal moments that are too large, or that the real one lacks, and can choose the wrong order."], "caution": "Some of these results are doubtful; see the notes after them.", "values": {"sites": {"Cr": {"Vzz_1e21_V_per_m2": -0.65, "asymmetry": 0.0, "Vzz_axis": "along c", "isotope": "53Cr", "quadrupole_coupling_size_MHz": 2.35, "highest_NQR_line_MHz": 1.18}, "Ru": {"Vzz_1e21_V_per_m2": 2.11, "asymmetry": 0.0, "isotope": "101Ru", "quadrupole_coupling_size_MHz": 23.5, "highest_NQR_line_MHz": 7.04}, "Rh1": {"Vzz_1e21_V_per_m2": -0.8, "asymmetry": 0.44}, "Rh2": {"Vzz_1e21_V_per_m2": -1.08, "asymmetry": 0.01}}}, "structure": {"cell": {"a": 5.361, "c": 3.798}, "sites": [["Cr", "1a", 0, 0, 0], ["Ru", "1c", 0.5, 0.5, 0], ["Rh", "2f", 0, 0.5, 0], ["Rh", "4k", 0.2516, 0.2516, 0.5]], "relaxed_in": "r²SCAN", "starting_structure": "a calculated one from the Alexandria database"}, "ground_state": {"method": "r²SCAN", "program": "dft", "energy_above_hull_meV_per_atom": 22, "magnetic_order": "antiferromagnetic"}, "notes_on_the_results": {"notes": ["By Löwdin's projections, Cr's d orbitals hold 4.90 electrons, and dxy + dx²−y² − (dxz + dyz)/2 − dz² is −0.03, with z along the axis of Vzz. These counts move charge from anions to cations, so they compare only between sites with like neighbours, and to about 0.03 electron. A positive imbalance makes Vzz more positive, but uneven p orbitals, which aren't counted, often outweigh it.", "At Ru, Rh1 and Rh2, a coarser mesh of k-points may change the gradient by up to a quarter, or by 0.04 × 10²¹ V/m² where it is small.", "The gradients are those of the magnetic state, whose order, uneven filling of the orbitals or slight distortion can give a site a gradient or an asymmetry that the structure's symmetry forbids. Where it makes a site's atoms differ, the largest is given. Vzz runs from −1.08 to −0.88 at Rh2. An NQR line leaves out the hyperfine field of that order, which would split it."]}, "run_times": {"this_property": ["r²SCAN single point with electric field gradients, 2 runs (32 atoms, spin-polarised): 55 s (256 k-points) and 69 s (128 k-points) on 16 vCPUs.", "r²SCAN single point (32 atoms, 196 k-points, spin-polarised): 3.0 min on 16 vCPUs (Intel Xeon).", "Together these used 82 vCPU-minutes."]}}